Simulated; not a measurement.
{"formula": "GaAl7N8", "space_group": "Cm", "property": "a dopant's or impurity's charge states, levels and formation energy", "of": {"defect": "Ir on Ga's site"}, "series": ["Guests on Ga's site in GaAl7N8 (Cm)", "Ir on Ga's site in different crystals"], "results": {"r²SCAN": {"method": {"name": "r²SCAN supercell at one k-point, searched from several starting structures in PBEsol, corrected for its size, and set against HSE06's band edges, with the energies of the states that are stable or nearly so from a larger supercell of 128 atoms", "program": "VASP 6.6.1 for the supercells and the alignment of the band edges, and our DFT code for the host's permittivities, gap in HSE06 and competing phases, with our own scripts for the search, the relaxations and the size correction", "known_error": "As it's run here, against 33 measured levels of 4d and 5d metals on a site (21 in Si or Ge), this method was 0.18 eV off on average, or 14% of the gap (35% at worst), and mostly too high, where guessing mid-gap is 26% off. Any that it didn't find in the gap (5) count as at its edge. That passed our mark. The tests of the method as it's run here weren't blind: the calculation, and our rules for which values count, were refined after results on those cases had been seen, though nothing was fitted to them. Formation energies were checked only for 8 interstitial 3d metals in Si, and were 0.43 eV (16%) from measured ones on average, and mostly too low.", "formation_energies": "They are VASP's, all lowered by 0.01 eV, which is our DFT code's difference from it on single points at a charge of 0, each with its own elements. That is because VASP's PAW files here are lighter. At a charge of +2 the shifted energy still lies about 0.11 eV above our DFT code's."}, "values": {"host_band_gap_in_HSE06_eV": 5.23, "stable_charges": [2, 1, 0, -1, -2, -3], "transition_levels": [{"charges": "+2/+1", "above_valence_band_eV": 1.65, "below_conduction_band_eV": 3.58}, {"charges": "+1/0", "above_valence_band_eV": 2.37, "below_conduction_band_eV": 2.86}, {"charges": "0/-1", "above_valence_band_eV": 3.2, "below_conduction_band_eV": 2.02}, {"charges": "-1/-2", "above_valence_band_eV": 4.27, "below_conduction_band_eV": 0.96}, {"charges": "-2/-3", "above_valence_band_eV": 5.1, "below_conduction_band_eV": 0.13}], "formation_energy_with_fermi_level_at_valence_band_top_eV": {"+3": 2.83, "+2": 2.58, "+1": 4.22, "0": 6.59, "-1": 9.79, "-2": 14.06, "-3": 19.17, "-4": 24.73}, "formation_energy_with_fermi_level_in_mid_gap_eV": 6.59, "growth_for_these_energies": {"favours_the_defect": "most", "chemical_potentials_from_elements_at_0_K_eV": {"Ir": -0.98, "Ga": -0.27}, "in_equilibrium_with": ["N₂ gas at 1000 K and 1 bar", "solid Ir₄Ga₉ (structure by analogy)", "solid GaN from the Materials Project"]}, "unpaired_electrons": {"+2": 0, "+1": 1, "0": 2, "-1": 3, "-2": 2, "-3": 1}, "capture_of_a_carrier": {"charge_before": 1, "captures": "electron", "zero_phonon_line_eV": 2.86, "relaxation_energy_eV": 0.61, "mean_phonon_energy_meV": 86, "huang_rhys_factor": 7.1, "classical_barrier_to_nonradiative_capture_eV": 2.08, "emission_peak_if_radiative_eV": 2.25, "emission_width_at_300_K_eV": 0.56}}, "bader_charges": {"method": "Bader's partition of r²SCAN's density in our DFT code, on VASP's structures and spins, in units of e. They are usually much smaller than formal charges.", "by_the_cell's_charge": {"+2": {"guest": 1.29, "atom_that_it_replaces": 1.65, "nearest_neighbours": [{"element": "N", "count": 4, "mean_charge": -1.85, "in_the_perfect_crystal": -2.29}]}, "+1": {"guest": 1.06, "atom_that_it_replaces": 1.65, "nearest_neighbours": [{"element": "N", "count": 4, "mean_charge": -1.98, "in_the_perfect_crystal": -2.29}]}, "0": {"guest": 0.79, "atom_that_it_replaces": 1.65, "nearest_neighbours": [{"element": "N", "count": 4, "mean_charge": -2.1, "in_the_perfect_crystal": -2.29}]}, "−1": {"guest": 0.47, "atom_that_it_replaces": 1.65, "nearest_neighbours": [{"element": "N", "count": 4, "mean_charge": -2.2, "in_the_perfect_crystal": -2.29}]}, "−2": {"guest": -0.03, "atom_that_it_replaces": 1.65, "nearest_neighbours": [{"element": "N", "count": 4, "mean_charge": -2.25, "in_the_perfect_crystal": -2.29}]}, "−3": {"guest": -0.63, "atom_that_it_replaces": 1.65, "nearest_neighbours": [{"element": "Al", "count": 1, "mean_charge": 2.49, "in_the_perfect_crystal": 2.5}, {"element": "N", "count": 3, "mean_charge": -2.26, "in_the_perfect_crystal": -2.29}]}}}, "second_code": {"method": "Our DFT code repeated the stable states in r²SCAN as single points on VASP's structures and spins, with its own PAW files and its own energies of the elements. It then searched each for a lower electronic state, with the spin free and the atoms held. The structures, the band edges, any change in a larger supercell and any hydrogen-like estimate are taken from the first calculation, so those aren't checked.", "levels_above_valence_band": {"(+2/+1)": {"VASP_eV": 1.65, "dft_eV": 1.73, "difference_as_percent_of_the_gap": 1.5}, "(+1/0)": {"VASP_eV": 2.37, "dft_eV": 2.4, "difference_as_percent_of_the_gap": 0.6}, "(0/−1)": {"VASP_eV": 3.2, "dft_eV": 3.21, "difference_as_percent_of_the_gap": 0.2}, "(−1/−2)": {"VASP_eV": 4.27, "dft_eV": 4.28, "difference_as_percent_of_the_gap": 0.2}, "(−2/−3)": {"VASP_eV": 5.1, "dft_eV": 5.08, "difference_as_percent_of_the_gap": -0.4}}, "formation_energy_from_the_elements_in_mid_gap": {"VASP_eV": 5.89, "dft_eV": 5.88, "difference_as_percent": -0.2}, "search_by_charge": {"+2": "It found no state more than 0.05 eV lower.", "+1": "It found no state more than 0.05 eV lower.", "0": "It found no state more than 0.05 eV lower.", "−1": "It found no state more than 0.05 eV lower.", "−2": "It found no state more than 0.05 eV lower.", "−3": "It found no state more than 0.05 eV lower."}}, "g0w0": {"method": "Our DFT code ran G₀W₀ from r²SCAN, without spin–orbit coupling, on the host's own cell, with a k-mesh of 3×3×3, and on the defect's closed shells, with the supercell's 64 sites and one k-point. A closed shell's quasiparticle gives the level with the atoms held, and our own code corrects that for the cell's size, taking its charge as a point. VASP's energy of the relaxation that follows is added where an electron leaves, and subtracted where one arrives. A level that takes several electrons at once is the mean of its steps. These levels weren't converged in the cell's size or checked against measurements, and a d or f level can depend strongly on the functional from which G₀W₀ starts.", "host's_gap_eV": 5.96, "levels": {"(+2/+1)": {"r²SCAN's_level_as_percent_of_HSE06's_gap": 31, "G₀W₀'s_level_above_its_valence_band_eV": 1.77, "as_percent_of_its_gap": 30, "steps": [{"from_charge": 2, "to_charge": 1, "G₀W₀'s_level_with_the_atoms_held_eV": 2.37, "r²SCAN's_relaxation_energy_eV": 0.66, "change_in_a_larger_supercell_eV": 0.05}]}}}}, "HSE06": {"method": {"name": "HSE06 supercell at one k-point, with the atoms relaxed from where r²SCAN left them after a search in PBEsol, and corrected for its size, with r²SCAN's changes of energy in a larger supercell of 128 atoms", "program": "Our DFT code, after the semilocal runs in VASP 6.6.1, with our own scripts for the search, the relaxations and the size correction", "known_error": "As it's run here, against 33 measured levels of 4d and 5d metals on a site (21 in Si or Ge), this method was 0.12 eV off on average, or 10% of the gap (32% at worst), and mostly too high, where guessing mid-gap is 26% off. Any that it didn't find in the gap (6) count as at its edge. That passed our mark. The tests of the method as it's run here weren't blind: the calculation, and our rules for which values count, were refined after results on those cases had been seen, though nothing was fitted to them."}, "values": {"host_band_gap_eV": 5.23, "stable_charges": [2, 1, 0, -1, -2, -3], "transition_levels": [{"charges": "+2/+1", "above_valence_band_eV": 1.53, "below_conduction_band_eV": 3.69}, {"charges": "+1/0", "above_valence_band_eV": 2.22, "below_conduction_band_eV": 3.01}, {"charges": "0/-1", "above_valence_band_eV": 3.1, "below_conduction_band_eV": 2.12}, {"charges": "-1/-2", "above_valence_band_eV": 4.26, "below_conduction_band_eV": 0.97}, {"charges": "-2/-3", "above_valence_band_eV": 5.0, "below_conduction_band_eV": 0.23}], "capture_of_a_carrier": {"charge_before": 1, "captures": "electron", "zero_phonon_line_eV": 3.01, "relaxation_energy_eV": 0.71, "mean_phonon_energy_meV": 89, "huang_rhys_factor": 7.9, "classical_barrier_to_nonradiative_capture_eV": 1.88, "emission_peak_if_radiative_eV": 2.3, "emission_width_at_300_K_eV": 0.61}}}, "DD-RSH-CAM": {"method": {"name": "DD-RSH-CAM supercell at one k-point, with the atoms relaxed from where r²SCAN left them after a search in PBEsol, and corrected for its size, with r²SCAN's changes of energy in a larger supercell of 128 atoms", "program": "Our DFT code, after the semilocal runs in VASP 6.6.1, with our own scripts for the search, the relaxations and the size correction", "known_error": "As it's run here, against 31 measured levels of 4d and 5d metals on a site (21 in Si or Ge), this method was 0.17 eV off on average, or 13% of the gap (32% at worst), and mostly too high, where guessing mid-gap is 25% off. Any that it didn't find in the gap (6) count as at its edge. That passed our mark. It gave no value for 2 more. The tests of the method as it's run here weren't blind: the calculation, and our rules for which values count, were refined after results on those cases had been seen, though nothing was fitted to them."}, "values": {"host_band_gap_eV": 5.99, "stable_charges": [2, 1, 0, -1, -2, -3], "transition_levels": [{"charges": "+2/+1", "above_valence_band_eV": 2.0, "below_conduction_band_eV": 3.98}, {"charges": "+1/0", "above_valence_band_eV": 2.66, "below_conduction_band_eV": 3.33}, {"charges": "0/-1", "above_valence_band_eV": 3.5, "below_conduction_band_eV": 2.49}, {"charges": "-1/-2", "above_valence_band_eV": 5.01, "below_conduction_band_eV": 0.98}, {"charges": "-2/-3", "above_valence_band_eV": 5.62, "below_conduction_band_eV": 0.36}], "capture_of_a_carrier": {"charge_before": 1, "captures": "electron", "zero_phonon_line_eV": 3.33, "relaxation_energy_eV": 0.75, "mean_phonon_energy_meV": 90, "huang_rhys_factor": 8.4, "classical_barrier_to_nonradiative_capture_eV": 2.2, "emission_peak_if_radiative_eV": 2.57, "emission_width_at_300_K_eV": 0.63}}}}, "agreement": "The functionals r²SCAN, HSE06 and DD-RSH-CAM agree that this defect can turn positive (a donor level) or negative (an acceptor level), and that it is stable at a charge of +2, +1, 0, −1, −2 and −3. A level counts here however deep it is, and needn't dope the crystal. Of the levels that can be compared, (+2/+1) differs most: r²SCAN, HSE06 and DD-RSH-CAM put it 32%, 29% and 33% of the way up their gaps, and differ by 4% of the gap. These results aren't independent: the hybrids start from r²SCAN's structures and spins, or from each other's, and try no other charge, and r²SCAN takes HSE06's band edges.", "formation_energy_from_the_elements_in_mid_gap": {"about": "The guest comes from its element at 0 K, and any atom that it replaces returns to its own, so no compound limits their chemical potentials. The Fermi level is in the middle of HSE06's gap, and each method has its own lowest charge there. The elements have r²SCAN's structures and magnetic orders in each method, but for weak moments and moves worth under 0.05 eV, and any change that r²SCAN found in a larger supercell is added in each. Unless it's noted otherwise, the r²SCAN and rev-vdW-DF2 values are VASP's, shifted by our DFT code's difference from it on single points in r²SCAN. The HSE06 value comes from the same code and supercells as its levels, with no dispersion forces. The rev-vdW-DF2 value comes from single points in VASP on r²SCAN's structures and spins, at each charge within 0.5 eV of the lowest in r²SCAN. HSE06's and rev-vdW-DF2's formation energies haven't been checked against measurements. HSE06's value rests on elemental Ir, and a hybrid is poorly suited to a metal with partly filled d bands.", "r²SCAN": {"program": "VASP, shifted towards our DFT code", "charge": 0, "energy_eV": 5.88}, "HSE06": {"program": "our DFT code", "charge": 0, "energy_eV": 5.63, "by_charge_with_fermi_level_at_valence_band_top_eV": {"+2": 1.88, "+1": 3.42, "0": 5.63, "−1": 8.74, "−2": 13.0, "−3": 18.0}}, "rev-vdW-DF2": {"program": "VASP, shifted towards our DFT code", "charge": 0, "energy_eV": 5.84}, "agreement": {"on_the_sign": "they agree", "spread_eV": 0.25, "spread_as_percent_of_the_mean_size": 4}}, "explaining_quantities": {"about": "These are for the first supercell, and the charges that came out stable, except those whose energy is only an estimate. Each functional relaxes from the last one's structure, and stops once it's predicted to gain under 8 meV more (16 in r²SCAN, after its first step), so distances may be a few hundredths of an Å off its own minimum, or still the last one's. One k-point can split bonds that should be equal, by as much as 6% for a soft centre in a narrow gap, and so a splitting of that size doesn't show a real distortion. A guest's move off its site may be false too. Orbitals are Kohn–Sham ones at the supercell's one k-point, which misses the band edges, and count from that functional's own valence-band top with no correction for the cell's charge, so they aren't transition levels. The nearest atoms needn't all be bonded.", "host_band_edges_on_r²SCAN's_structure_with_the_mean_potentials_aligned": {"r²SCAN": {"valence_band_top_eV": 0.0, "conduction_band_bottom_eV": 4.48}, "HSE06": {"valence_band_top_eV": -0.63, "conduction_band_bottom_eV": 4.59}}, "host_static_permittivity_in_r²SCAN_principal_values": [8.0, 8.0, 9.3], "r²SCAN": {"moments_and_shares": "within VASP's atomic spheres", "nearest_atoms_of_the_replaced_atom_Å": {"N": [1.94, 1.94, 1.94, 1.95]}, "by_charge": {"+2": {"nearest_atoms_Å": {"N": [1.94, 1.94, 1.94, 2.04]}, "guest_off_its_site_Å": 0.16, "largest_move_of_a_host_atom_Å": 0.09, "the_cell's_moment_μB": 0, "highest_filled_orbital": {"eV": 0.15, "percent_on_the_guest": 49}, "lowest_empty_orbital": {"eV": 1.78, "percent_on_the_guest": 60}}, "+1": {"nearest_atoms_Å": {"N": [2.0, 2.02, 2.02, 2.08]}, "guest_off_its_site_Å": 0.19, "largest_move_of_a_host_atom_Å": 0.18, "the_cell's_moment_μB": 1, "moment_on_the_guest_μB": 0.55, "highest_filled_orbital": {"eV": 1.43, "percent_on_the_guest": 58}, "lowest_empty_orbital": {"eV": 2.13, "percent_on_the_guest": 60}}, "0": {"nearest_atoms_Å": {"N": [2.07, 2.08, 2.1, 2.1]}, "guest_off_its_site_Å": 0.12, "largest_move_of_a_host_atom_Å": 0.21, "the_cell's_moment_μB": 2, "moment_on_the_guest_μB": 1.15, "highest_filled_orbital": {"eV": 1.84, "percent_on_the_guest": 58}, "lowest_empty_orbital": {"eV": 2.67, "percent_on_the_guest": 63}}, "-1": {"nearest_atoms_Å": {"N": [2.09, 2.14, 2.16, 2.16]}, "guest_off_its_site_Å": 0.16, "largest_move_of_a_host_atom_Å": 0.3, "the_cell's_moment_μB": 3, "moment_on_the_guest_μB": 1.76, "highest_filled_orbital": {"eV": 1.95, "percent_on_the_guest": 61}, "lowest_empty_orbital": {"eV": 3.44, "percent_on_the_guest": 73}}, "-2": {"nearest_atoms_Å": {"N": [2.04, 2.27, 2.27, 2.27]}, "guest_off_its_site_Å": 0.48, "largest_move_of_a_host_atom_Å": 0.56, "the_cell's_moment_μB": 2, "moment_on_the_guest_μB": 1.2, "highest_filled_orbital": {"eV": 2.44, "percent_on_the_guest": 69}, "lowest_empty_orbital": {"eV": 3.7, "percent_on_the_guest": 74}}, "-3": {"nearest_atoms_Å": {"N": [2.04, 2.18, 2.31], "Al": [2.48]}, "guest_off_its_site_Å": 0.54, "largest_move_of_a_host_atom_Å": 0.5, "the_cell's_moment_μB": 1, "moment_on_the_guest_μB": 0.66, "highest_filled_orbital": {"eV": 2.81, "percent_on_the_guest": 70}, "lowest_empty_orbital": {"eV": 3.83, "percent_on_the_guest": 74}}}}, "HSE06": {"moments_and_shares": "Hirshfeld's and Voronoi's, in our DFT code", "nearest_atoms_of_the_replaced_atom_Å": {"N": [1.93, 1.93, 1.94, 1.95]}, "by_charge": {"+2": {"nearest_atoms_Å": {"N": [1.91, 1.91, 1.91, 2.01]}, "guest_off_its_site_Å": 0.17, "largest_move_of_a_host_atom_Å": 0.11, "the_cell's_moment_μB": 0, "highest_filled_orbital": {"eV": 0.1, "percent_on_the_guest": 32}, "lowest_empty_orbital": {"eV": 2.88, "percent_on_the_guest": 41}}, "+1": {"nearest_atoms_Å": {"N": [1.97, 1.98, 1.98, 2.04]}, "guest_off_its_site_Å": 0.2, "largest_move_of_a_host_atom_Å": 0.16, "the_cell's_moment_μB": 1, "moment_on_the_guest_μB": 0.57, "highest_filled_orbital": {"eV": 1.5, "percent_on_the_guest": 41}, "lowest_empty_orbital": {"eV": 3.18, "percent_on_the_guest": 43}}, "0": {"nearest_atoms_Å": {"N": [2.05, 2.05, 2.07, 2.07]}, "guest_off_its_site_Å": 0.12, "largest_move_of_a_host_atom_Å": 0.17, "the_cell's_moment_μB": 2, "moment_on_the_guest_μB": 1.19, "highest_filled_orbital": {"eV": 1.89, "percent_on_the_guest": 41}, "lowest_empty_orbital": {"eV": 3.74, "percent_on_the_guest": 47}}, "-1": {"nearest_atoms_Å": {"N": [2.09, 2.12, 2.14, 2.14]}, "guest_off_its_site_Å": 0.14, "largest_move_of_a_host_atom_Å": 0.28, "the_cell's_moment_μB": 3, "moment_on_the_guest_μB": 1.87, "highest_filled_orbital": {"eV": 2.09, "percent_on_the_guest": 44}, "lowest_empty_orbital": {"eV": 4.55, "percent_on_the_guest": 51}}, "-2": {"nearest_atoms_Å": {"N": [2.02, 2.24, 2.25, 2.25]}, "guest_off_its_site_Å": 0.45, "largest_move_of_a_host_atom_Å": 0.52, "the_cell's_moment_μB": 2, "moment_on_the_guest_μB": 1.26, "highest_filled_orbital": {"eV": 2.6, "percent_on_the_guest": 52}, "lowest_empty_orbital": {"eV": 4.74, "percent_on_the_guest": 52}}, "-3": {"nearest_atoms_Å": {"N": [2.03, 2.15, 2.3], "Al": [2.5]}, "guest_off_its_site_Å": 0.53, "largest_move_of_a_host_atom_Å": 0.48, "the_cell's_moment_μB": 1, "moment_on_the_guest_μB": 0.69, "highest_filled_orbital": {"eV": 2.94, "percent_on_the_guest": 51}, "lowest_empty_orbital": {"eV": 5.02, "percent_on_the_guest": 53}}}}, "DD-RSH-CAM": {"moments_and_shares": "Hirshfeld's and Voronoi's, in our DFT code", "nearest_atoms_of_the_replaced_atom_Å": {"N": [1.93, 1.93, 1.94, 1.95]}, "by_charge": {"+2": {"nearest_atoms_Å": {"N": [1.9, 1.9, 1.9, 2.0]}, "guest_off_its_site_Å": 0.14, "largest_move_of_a_host_atom_Å": 0.1, "the_cell's_moment_μB": 0, "highest_filled_orbital": {"eV": -0.02, "percent_on_the_guest": 27}, "lowest_empty_orbital": {"eV": 3.88, "percent_on_the_guest": 41}}, "+1": {"nearest_atoms_Å": {"N": [1.98, 1.98, 1.98, 2.03]}, "guest_off_its_site_Å": 0.17, "largest_move_of_a_host_atom_Å": 0.15, "the_cell's_moment_μB": 1, "moment_on_the_guest_μB": 0.6, "highest_filled_orbital": {"eV": 1.43, "percent_on_the_guest": 38}, "lowest_empty_orbital": {"eV": 4.16, "percent_on_the_guest": 43}}, "0": {"nearest_atoms_Å": {"N": [2.04, 2.06, 2.07, 2.07]}, "guest_off_its_site_Å": 0.1, "largest_move_of_a_host_atom_Å": 0.17, "the_cell's_moment_μB": 2, "moment_on_the_guest_μB": 1.27, "highest_filled_orbital": {"eV": 1.8, "percent_on_the_guest": 38}, "lowest_empty_orbital": {"eV": 4.67, "percent_on_the_guest": 46}}, "-1": {"nearest_atoms_Å": {"N": [2.12, 2.13, 2.14, 2.14]}, "guest_off_its_site_Å": 0.1, "largest_move_of_a_host_atom_Å": 0.26, "the_cell's_moment_μB": 3, "moment_on_the_guest_μB": 1.99, "highest_filled_orbital": {"eV": 1.96, "percent_on_the_guest": 40}, "lowest_empty_orbital": {"eV": 5.66, "percent_on_the_guest": 51}}, "-2": {"nearest_atoms_Å": {"N": [2.03, 2.26, 2.26, 2.26]}, "guest_off_its_site_Å": 0.44, "largest_move_of_a_host_atom_Å": 0.52, "the_cell's_moment_μB": 2, "moment_on_the_guest_μB": 1.37, "highest_filled_orbital": {"eV": 2.76, "percent_on_the_guest": 52}, "lowest_empty_orbital": {"eV": 5.98, "percent_on_the_guest": 51}}, "-3": {"nearest_atoms_Å": {"N": [2.02, 2.15, 2.34], "Al": [2.49]}, "guest_off_its_site_Å": 0.54, "largest_move_of_a_host_atom_Å": 0.47, "the_cell's_moment_μB": 1, "moment_on_the_guest_μB": 0.75, "highest_filled_orbital": {"eV": 2.98, "percent_on_the_guest": 50}, "lowest_empty_orbital": {"eV": 6.19, "percent_on_the_guest": 52}}}}}, "structure": {"host": {"relaxed_in": "r²SCAN", "relaxed_by": "our DFT code", "cell": {"a": 10.019, "b": 6.231, "c": 7.364, "beta": 132.87}, "sites": [["Ga", "2a", 0, 0, 0], ["Al", "2a", 0.0854, 0, 0.6667], ["Al", "2a", 0.5012, 0, 0.0005], ["Al", "2a", 0.5827, 0, 0.666], ["Al", "4b", 0.2511, 0.2502, 0.5008], ["Al", "4b", 0.3348, 0.2494, 0.1681], ["N", "2a", 0.3109, 0, 0.0007], ["N", "2a", 0.3929, 0, 0.6667], ["N", "2a", 0.8052, 0, 1], ["N", "2a", 0.8928, 0, 0.6602], ["N", "4b", 0.0613, 0.2506, 0.5008], ["N", "4b", 0.1471, 0.2548, 0.1709]], "starting_structure": "an ordered model of a disordered alloy, made by putting other elements into a structure from the Materials Project or the Crystallography Open Database and relaxing it with the learned potential PET-OMat"}, "defect_in_r²SCAN": {"supercell_vectors_Å": [[-5.009, -6.231, -5.396], [5.009, -6.231, 5.396], [-5.01, -6.231, 5.398]], "the_16_nearest_atoms_from_the_guest_by_charge_Å": {"+2": [["N", 0.46, 1.63, 0.94], ["N", 0.46, -1.63, 0.94], ["N", 0.48, 0.0, -1.88], ["N", -2.04, 0.0, 0.0], ["N", 2.88, 0.0, 0.0], ["Al", 2.42, 1.59, 0.92], ["Al", 2.42, -1.59, 0.92], ["Al", 2.43, 0.0, -1.84], ["Al", -0.19, -1.62, -2.74], ["Al", -0.19, 1.62, -2.74], ["Al", -0.19, 1.57, 2.77], ["Al", -0.19, 3.18, -0.03], ["Al", -0.19, -1.57, 2.77], ["Al", -0.19, -3.19, -0.03], ["Al", -2.66, 1.59, 0.92], ["Al", -2.66, -1.59, 0.92]], "+1": [["N", 0.47, 0.0, -1.94], ["N", 0.45, 1.64, 1.09], ["N", 0.45, -1.64, 1.09], ["N", -2.07, 0.0, 0.07], ["N", 2.84, 0.0, 0.07], ["Al", 2.39, 0.0, -1.78], ["Al", 2.36, 1.58, 1.02], ["Al", 2.36, -1.58, 1.02], ["Al", -0.2, -1.6, -2.68], ["Al", -0.2, 1.6, -2.68], ["Al", -0.19, 3.15, 0.07], ["Al", -0.19, -3.15, 0.07], ["Al", -2.68, 0.0, -1.75], ["Al", -2.66, -1.57, 1.0], ["Al", -2.66, 1.57, 1.0], ["Al", -0.2, -1.56, 2.85]], "0": [["N", -2.07, 0.0, 0.03], ["N", 0.54, 0.0, -2.01], ["N", 0.52, 1.74, 1.05], ["N", 0.52, -1.74, 1.06], ["N", 2.9, 0.0, 0.03], ["Al", 2.42, 0.0, -1.82], ["Al", 2.39, -1.59, 0.97], ["Al", 2.39, 1.59, 0.97], ["Al", -0.13, -1.58, -2.69], ["Al", -0.13, 1.59, -2.7], ["Al", -0.12, 3.15, 0.03], ["Al", -0.12, -3.15, 0.03], ["Al", -2.62, 0.0, -1.79], ["Al", -2.6, -1.57, 0.95], ["Al", -2.6, 1.57, 0.95], ["Al", -0.13, -1.57, 2.78]], "-1": [["N", -2.09, 0.0, 0.04], ["N", 0.88, 0.0, -1.95], ["N", 0.85, 1.7, 1.03], ["N", 0.85, -1.7, 1.03], ["Al", -2.37, 0.0, -1.79], ["Al", -2.36, 1.58, 0.95], ["Al", -2.36, -1.58, 0.95], ["Al", 0.17, -1.55, -2.65], ["Al", 0.17, 1.55, -2.65], ["Al", 0.17, 3.09, 0.04], ["Al", 0.17, -3.09, 0.04], ["Al", 0.17, 1.56, 2.73], ["Al", 0.17, -1.56, 2.74], ["Al", 2.72, 0.0, -1.77], ["Al", 2.69, -1.55, 0.95], ["Al", 2.69, 1.55, 0.95]], "-2": [["N", -2.04, -0.01, 0.0], ["N", 1.22, 1.64, 0.98], ["N", 1.24, -0.01, -1.9], ["N", 1.21, -1.65, 0.98], ["Al", -2.04, 1.59, 0.93], ["Al", -2.05, 0.0, -1.84], ["Al", -2.04, -1.6, 0.94], ["Al", 0.5, 1.52, -2.64], ["Al", 0.5, 3.04, 0.02], ["Al", 0.5, -1.53, -2.64], ["Al", 0.5, -3.05, 0.02], ["Al", 0.5, 1.53, 2.67], ["Al", 0.5, -1.54, 2.67], ["N", -1.42, 1.56, -2.71], ["N", -1.43, 3.13, 0.02], ["N", -1.42, -1.57, -2.71]], "-3": [["N", 1.05, 0.2, -1.74], ["N", -2.09, 0.15, 0.6], ["N", 0.79, -1.51, 1.56], ["Al", 0.09, -1.36, -2.07], ["N", 0.82, 1.88, 1.53], ["Al", -2.23, 0.14, -1.26], ["Al", 0.1, 1.7, -2.14], ["Al", 0.11, -2.81, 0.46], ["Al", 2.79, 0.17, -1.32], ["Al", -2.38, -1.42, 1.43], ["Al", 0.13, 3.21, 0.51], ["Al", -2.36, 1.73, 1.43], ["N", -1.84, -1.45, -2.28], ["Al", 2.62, -1.36, 1.41], ["N", 3.32, 0.17, 0.51], ["N", 0.76, -3.0, -1.33]]}}}, "notes": {"on all the methods": ["Charges from +4 to −4 were calculated, in a supercell of 64 atoms whose images lie 9.6 Å apart. There, at one mean-value k-point, away from Γ, VASP relaxed 132 defect structures with PBEsol, and then, with r²SCAN, the best at each charge that the defect held. A relaxation stops, often at its first step in the second functional, once it is predicted to gain under 4 meV more in the first or 8 meV in the second (16 after its first step), and that gain is counted. One that runs out of steps may have up to 50 meV left. The size correction (after Kumagai and Oba) uses a static permittivity of 8.0 to 9.3 by axis. Of the structures in PBEsol, 72 began from random distortions, at charges of +3, +2, +1, 0, −1, −2, −3 and −4. Where PBEsol left other forms near the best there, the lowest few were relaxed in r²SCAN too. Last, four in PBEsol began from the best structure of a nearby charge. That stage, with its finds carried to nearby charges, lowered the first supercell's own state by 0.06 eV at −3. Since the first supercell's size can decide between close structures, two more of them, at a charge of −3, were relaxed in r²SCAN in a larger one too. No clearly lower state came of that.", "An electron that might trap itself beside it wasn't sought.", "Only the nearest neighbours are listed, so longer bonds may be left out.", "Every value leaves out spin–orbit coupling, which in r²SCAN hardly changes the host's gap. It is strong in the 5d shell of Ir, so any level or spin that involves that shell is less sure.", "The host was relaxed with its symmetry kept. On a coarser k-mesh that both codes took, VASP's gap with the supercell's PAW files differs from our DFT code's in HSE06 by −0.008 eV (−0.2%), and in DD-RSH-CAM by −0.045 eV (−0.7%). The conduction-band bottom is set by our DFT code's gap, so depths below it from VASP's cells would change by as much against VASP's own.", "DD-RSH-CAM's share of exact exchange comes from the electronic permittivity in r²SCAN, and wasn't made self-consistent. Fitted to the screening in the random-phase approximation on r²SCAN's bands, its inverse range is 1.44 Å⁻¹.", "The search can still miss a lower structure. In 91 settled defects of a random sample, twelve further random starting structures at each charge that they held lowered the least energy at some Fermi level by over 0.1 eV in 11, in r²SCAN's first supercell. The median of those falls was 0.4 eV (17% of the gap), and the largest 1.9 eV. Counting unstable charges too, 27 of 424 states fell by over 0.1 eV. This record's values include no such further random structures.", "At a charge of −3, the stage with random starts replaced the search's earlier state, for a gain of under 0.5 eV. That earlier state may not have gone on to any larger supercell or hybrid, where it could be the lower. ", "To scale any error here, 0.1 eV is 1.9% of this crystal's gap in HSE06. The tests and other runs of ours that the methods' notes cite mostly used earlier builds of the programs."], "on r²SCAN": ["Aligned by the mean electrostatic potential, HSE06's valence-band top lies 0.63 eV below r²SCAN's, and its conduction-band bottom 0.11 eV above r²SCAN's, whose gap is 4.48 eV with the supercell's settings. Unless it is said below, a deep level stays put while those edges move, so its depth changes by that edge's shift.", "With r²SCAN, VASP also relaxed the states that are stable or nearly so in a larger supercell, of 128 atoms whose images lie 11.8 Å apart, and corrected them likewise. That changed their energies by +0.03 eV at +3, +0.03 eV at +2, +0.08 eV at +1, +0.03 eV at 0, +0.06 eV at −1, +0.10 eV at −2, +0.19 eV at −3 and +0.38 eV at −4. The results include those changes, while the structures and the relaxation that follows a capture are the first cell's. Any other charge takes the change of the nearest one that was repeated. Counting from the valence-band top, the first cell alone gave (+2/+1) at 1.59 eV; (+1/0) at 2.42 eV; (0/−1) at 3.17 eV; (−1/−2) at 4.23 eV; (−2/−3) at 5.01 eV.", "At a charge of 0, with two unpaired electrons and 72% of the atoms' spin on one Ir, it has 4 N at 2.07 to 2.10 Å, where Ga had 4 N at 1.94 Å. At a charge of −1, with three unpaired electrons and 75% of the atoms' spin on one Ir, it has 4 N at 2.09 to 2.16 Å, where Ga had 4 N at 1.94 Å. At a charge of +1, with one unpaired electron and 69% of the atoms' spin on one Ir, it has 4 N at 2.00 to 2.08 Å, where Ga had 4 N at 1.94 Å. At a charge of +2, it has 4 N at 1.94 to 2.04 Å, where Ga had 4 N at 1.94 Å. At a charge of −2, with two unpaired electrons and 75% of the atoms' spin on one Ir, it has 4 N at 2.04 to 2.27 Å, where Ga had 4 N at 1.94 Å, and lies 0.5 Å off the site.", "These energies put the crystal 2 meV per atom above its competing phases of other formulas, which is within the functional's error, so it is taken as level with them, which narrows the chemical potentials' range or fixes them.", "At a charge of +1 the defect can capture an electron from the conduction-band bottom, which frees 2.86 eV. The atoms then move, by 1.3 amu^½ Å in mass-weighted distance, and give 0.61 eV to phonons, so the emission peaks at 2.25 eV. Of that relaxation, 0.24 eV is the correction for the cell's size, mostly for the ions' polarisation beyond it. The motion and its forces are only those within the cell. By the forces that set off that motion, the phonons' mean energy is 86 meV, and so the Huang–Rhys factor is 7.1. That makes the band 0.54 eV wide at half its height in the cold, and 0.56 eV at 300 K. The two states' parabolas cross 2.1 eV up, which is the classical barrier to capture without light. Any error in HSE06's gap passes into these energies. Stiff modes rule the phonons' mean energy, so the Huang–Rhys factor is a lower bound. This isn't the light of a transition within Ir's own d or f shells, which wasn't calculated. In our tests of an earlier version of this method in GaN, emission peaks were 0.15 to 0.9 eV too low, or 4 to 26% of its gap.", "Where Ir has a partly filled d or f shell, its levels are less sure, since r²SCAN misplaces such a shell. That near the conduction-band bottom, and at so high a charge, (−2/−3) may not lie in the gap at all, given the error of the correction for the cell's size.", "With the Fermi level at the valence-band top, the formation energy is 3.69 eV at a charge of +4. By these runs that charge is never stable, and in a larger cell the defect may not keep it.", "N₂ is taken as no richer than at 1000 K and 1 bar, and all else is at 0 K.", "The size correction reaches 3.6 eV in the first supercell, so the energy at a charge of +3, −3 and −4 is less sure. Its structure at a charge of −3 isn't described here, and may differ by bonds that are broken or made. HSE06 often makes so wide a gap too narrow, by a few tenths of an eV or, in the widest, by over 2 eV, so levels may lie further from one edge or both than is given, and one just inside the true gap may be missed. The edges' error also passes into the formation energies of charged states, and of those with a shallow or localised carrier.", "The chemical potentials rest on energies at 0 K in r²SCAN, by our DFT code, of the elements, the host and any competing phases, each relaxed within its symmetry and searched for lower magnetic states in small cells. Those phases were picked from lists of known and predicted crystals by earlier calculations and learned potentials' estimates, so one may have been missed. Unmeasured cells that seem to be only the host with a little of the guest weren't counted.", "The potentials depend on a compound of which our lists have no measured structure. If it isn't really so stable, the defect would usually cost less."], "on HSE06": ["Our DFT code then relaxed the perfect cell and nine of the defect's structures in HSE06, on the same lattice. The perfect cell's atoms moved by up to 0.01 Å, which gained 0.01 eV, and the defect's structures were given the same moves beforehand. The valence-band top and the gap of 5.23 eV are HSE06's by our DFT code for the crystal's own cell, whose atoms were relaxed likewise, but on a k-mesh and with its symmetry kept. That hardly changed the gap.", "At each structure's end our DFT code searched for a lower electronic state, with the net spin free. The atoms were held in that search, so it can miss a state that is lower only once they have moved. For the states that count it found none more than 0.03 eV lower.", "With r²SCAN, VASP also relaxed the states that are stable or nearly so in a larger supercell, of 128 atoms whose images lie 11.8 Å apart, and corrected them likewise. That changed their energies by +0.03 eV at +3, +0.03 eV at +2, +0.08 eV at +1, +0.03 eV at 0, +0.06 eV at −1, +0.10 eV at −2, +0.19 eV at −3 and +0.38 eV at −4. HSE06 wasn't run in that cell, and its energies at those charges are given the same changes. Any other charge takes the change of the nearest one that was repeated.", "As the Fermi level rises through the gap, the defect's charge goes from +2 to +1, then 0, then −1, then −2, then −3. (+2/+1) lies 1.53 eV above the valence-band top and 3.69 eV below the conduction-band bottom. (+1/0) lies 2.22 eV above the valence-band top and 3.01 eV below the conduction-band bottom. (0/−1) lies 3.10 eV above the valence-band top and 2.12 eV below the conduction-band bottom. (−1/−2) lies 4.26 eV above the valence-band top and 0.97 eV below the conduction-band bottom. (−2/−3) lies 5.00 eV above the valence-band top and 0.23 eV below the conduction-band bottom.", "Counting from the valence-band top, the study from r²SCAN's energies, in the same gap, has (+2/+1) at 1.65 eV; (+1/0) at 2.37 eV; (0/−1) at 3.20 eV; (−1/−2) at 4.27 eV; (−2/−3) at 5.10 eV.", "At a charge of 0, with two unpaired electrons and 60% of the atoms' spin on one Ir, it has 4 N at 2.06 Å, where Ga had 4 N at 1.93 Å. At a charge of +1, with one unpaired electron and 57% of the atoms' spin on one Ir, it has 4 N at 1.97 to 2.04 Å, where Ga had 4 N at 1.93 Å. At a charge of −1, with three unpaired electrons and 62% of the atoms' spin on one Ir, it has 4 N at 2.09 to 2.14 Å, where Ga had 4 N at 1.93 Å. At a charge of +2, it has 4 N at 1.91 to 2.01 Å, where Ga had 4 N at 1.93 Å. At a charge of −2, with two unpaired electrons and 63% of the atoms' spin on one Ir, it has 4 N at 2.02 to 2.25 Å, where Ga had 4 N at 1.93 Å, and lies 0.5 Å off the site.", "The defect's own relaxation in HSE06 gained 0.12 eV at +4, 0.07 eV at +3, 0.05 eV at +2, 0.04 eV at +1, 0.03 eV at 0, 0.01 eV at −1, 0.02 eV at −2, 0.01 eV at −3 and 0.01 eV at −4.", "At a charge of +1 the defect can capture an electron from the conduction-band bottom, which frees 3.01 eV. The atoms then move, by 1.3 amu^½ Å in mass-weighted distance, and give 0.71 eV to phonons, so the emission peaks at 2.30 eV. Of that relaxation, 0.24 eV is the correction for the cell's size, mostly for the ions' polarisation beyond it. The motion and its forces are only those within the cell. By the forces that set off that motion, the phonons' mean energy is 89 meV, and so the Huang–Rhys factor is 7.9. That makes the band 0.59 eV wide at half its height in the cold, and 0.61 eV at 300 K. The two states' parabolas cross 1.9 eV up, which is the classical barrier to capture without light. Any error in HSE06's gap passes into these energies. Stiff modes rule the phonons' mean energy, so the Huang–Rhys factor is a lower bound. This isn't the light of a transition within Ir's own d or f shells, which wasn't calculated. This hybrid's light, as it's calculated here, wasn't checked against measurement.", "Where Ir has a partly filled d or f shell, its levels are less sure, since its starting structures and spins come from semilocal functionals, and a hybrid too can misplace such a shell. That near the conduction-band bottom, and at so high a charge, (−2/−3) may not lie in the gap at all, given the error of the correction for the cell's size.", "HSE06 often makes so wide a gap too narrow, by a few tenths of an eV or, in the widest, by over 2 eV, so levels may lie further from one edge or both than is given, and one just inside the true gap may be missed."], "on DD-RSH-CAM": ["Our DFT code then relaxed the perfect cell and nine of the defect's structures in DD-RSH-CAM, on the same lattice. The perfect cell's atoms moved by up to 0.01 Å, which gained 0.00 eV, and the defect's structures were given the same moves beforehand. The valence-band top and the gap of 5.99 eV are DD-RSH-CAM's by our DFT code for the crystal's own cell, whose atoms were relaxed likewise, but on a k-mesh and with its symmetry kept. That hardly changed the gap. DD-RSH-CAM's share of exact exchange falls from 100% at short range to 23% at long range, which is the inverse of the crystal's electronic permittivity, and is half way between at 0.3 Å.", "At each structure's end our DFT code searched for a lower electronic state, with the net spin free. The atoms were held in that search, so it can miss a state that is lower only once they have moved. For the states that count it found none more than 0.03 eV lower.", "With r²SCAN, VASP also relaxed the states that are stable or nearly so in a larger supercell, of 128 atoms whose images lie 11.8 Å apart, and corrected them likewise. That changed their energies by +0.03 eV at +3, +0.03 eV at +2, +0.08 eV at +1, +0.03 eV at 0, +0.06 eV at −1, +0.10 eV at −2, +0.19 eV at −3 and +0.38 eV at −4. DD-RSH-CAM wasn't run in that cell, and its energies at those charges are given the same changes. Any other charge takes the change of the nearest one that was repeated.", "As the Fermi level rises through the gap, the defect's charge goes from +2 to +1, then 0, then −1, then −2, then −3. (+2/+1) lies 2.00 eV above the valence-band top and 3.98 eV below the conduction-band bottom. (+1/0) lies 2.66 eV above the valence-band top and 3.33 eV below the conduction-band bottom. (0/−1) lies 3.50 eV above the valence-band top and 2.49 eV below the conduction-band bottom. (−1/−2) lies 5.01 eV above the valence-band top and 0.98 eV below the conduction-band bottom. (−2/−3) lies 5.62 eV above the valence-band top and 0.36 eV below the conduction-band bottom.", "Counting from the valence-band top, the study from r²SCAN's energies, in HSE06's gap of 5.2 eV, has (+2/+1) at 1.65 eV; (+1/0) at 2.37 eV; (0/−1) at 3.20 eV; (−1/−2) at 4.27 eV; (−2/−3) at 5.10 eV. That puts (+2/+1) 3.58 eV, (+1/0) 2.86 eV, (0/−1) 2.03 eV, (−1/−2) 0.96 eV and (−2/−3) 0.13 eV below HSE06's conduction-band bottom.", "At a charge of 0, with two unpaired electrons and 63% of the atoms' spin on one Ir, it has 4 N at 2.04 to 2.07 Å, where Ga had 4 N at 1.94 Å. At a charge of +1, with one unpaired electron and 60% of the atoms' spin on one Ir, it has 4 N at 1.98 to 2.03 Å, where Ga had 4 N at 1.94 Å. At a charge of −1, with three unpaired electrons and 66% of the atoms' spin on one Ir, it has 4 N at 2.13 Å, where Ga had 4 N at 1.94 Å. At a charge of +2, it has 4 N at 1.90 to 2.00 Å, where Ga had 4 N at 1.94 Å. At a charge of −2, with two unpaired electrons and 69% of the atoms' spin on one Ir, it has 4 N at 2.03 to 2.26 Å, where Ga had 4 N at 1.94 Å, and lies 0.4 Å off the site.", "At a charge of −4 it can rearrange, but the best such structure that was found misses being stable by 0.28 eV where it comes nearest: it has 4 N at 2.10 to 2.54 Å and 3 Al at 2.40 to 2.54 Å, where Ga had 4 N at 1.94 Å, and lies 0.6 Å off the site.", "The defect's own relaxation in DD-RSH-CAM gained 0.22 eV at +4, 0.13 eV at +3, 0.08 eV at +2, 0.06 eV at +1, 0.04 eV at 0, 0.03 eV at −1, 0.03 eV at −2, 0.03 eV at −3 and 0.04 eV at −4.", "At a charge of +1 the defect can capture an electron from the conduction-band bottom, which frees 3.33 eV. The atoms then move, by 1.3 amu^½ Å in mass-weighted distance, and give 0.75 eV to phonons, so the emission peaks at 2.57 eV. Of that relaxation, 0.24 eV is the correction for the cell's size, mostly for the ions' polarisation beyond it. The motion and its forces are only those within the cell. By the forces that set off that motion, the phonons' mean energy is 90 meV, and so the Huang–Rhys factor is 8.4. That makes the band 0.61 eV wide at half its height in the cold, and 0.63 eV at 300 K. The two states' parabolas cross 2.2 eV up, which is the classical barrier to capture without light. Any error in DD-RSH-CAM's gap passes into these energies. Stiff modes rule the phonons' mean energy, so the Huang–Rhys factor is a lower bound. This isn't the light of a transition within Ir's own d or f shells, which wasn't calculated. This hybrid's light, as it's calculated here, wasn't checked against measurement.", "Where Ir has a partly filled d or f shell, its levels are less sure, since its starting structures and spins come from semilocal functionals, and a hybrid too can misplace such a shell."]}, "run_times": ["HSE06 single point, with a search for lower states, in our DFT code, 2 runs (64 atoms): 99 to 522 s each on 8 vCPUs (AMD EPYC, Intel Xeon).", "HSE06 relaxation, with a search for lower states, in our DFT code, 10 runs (64 atoms): 53 to 1,110 s each on 8 vCPUs (AMD EPYC, Intel Xeon).", "HSE06 band edges of the host in our DFT code (16 atoms): 16 s on 16 vCPUs (AMD EPYC).", "HSE06 relaxation of the host's own cell in our DFT code (16 atoms): 155 s on 8 vCPUs (Intel Xeon).", "HSE06 band edges of the host in our DFT code (16 atoms): 84 s on 8 vCPUs (Intel Xeon).", "DD-RSH-CAM single point, with a search for lower states, in our DFT code, 2 runs (64 atoms): 124 to 950 s each on 8 vCPUs (AMD EPYC, Intel Xeon).", "DD-RSH-CAM relaxation, with a search for lower states, in our DFT code, 10 runs (64 atoms): 70 to 1,282 s each on 8 vCPUs (AMD EPYC, Intel Xeon).", "DD-RSH-CAM band edges of the host in our DFT code (16 atoms): 28 s on 16 vCPUs (AMD EPYC).", "DD-RSH-CAM relaxation of the host's own cell in our DFT code (16 atoms): 94 s on 8 vCPUs (AMD EPYC).", "DD-RSH-CAM band edges of the host in our DFT code (16 atoms): 79 s on 8 vCPUs (AMD EPYC).", "HSE06 single point of a reference in our DFT code, 2 runs (1 to 4 atoms): 38 to 52 s each on 8 vCPUs (AMD EPYC).", "r²SCAN single point, with a search for lower states, in our DFT code, 7 runs (64 atoms): 21 to 114 s each on 8 vCPUs (AMD EPYC, Intel Xeon).", "r²SCAN single point of a reference in our DFT code, 2 runs (1 to 4 atoms): 5 s each on 8 vCPUs (AMD EPYC).", "G₀W₀ of the host in our DFT code (16 atoms): 18 s on 16 vCPUs (AMD EPYC).", "G₀W₀ of a doped supercell in our DFT code (64 atoms): 39 s on 16 vCPUs (AMD EPYC)."]}